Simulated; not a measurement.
{"formula": "YV2Pd9", "space_group": "P4/mmm", "property": "electric field gradients and quadrupole couplings", "method": {"name": "r²SCAN", "program": "dft", "known_error": "In our tests on 74 crystals, none a known magnet or with a U, 83 quadrupole couplings lay typically 10% from the measured ones, but small ones can be far off, and in four salts with nearly degenerate d orbitals Fe's Mössbauer splittings were mostly 1.6 to 3 times too large."}, "notes": ["The gradients are those of the magnetic state, whose order, uneven filling of the orbitals or slight distortion can give a site a gradient or an asymmetry that the structure's symmetry forbids.", "The remaining notes are on the crystal's structure and ground state.", "r²SCAN can give a metal moments that are too large, or that the real one lacks, and can choose the wrong order."], "caution": "Some of these results are doubtful; see the notes after them.", "values": {"sites": null}, "structure": {"cell": {"a": 3.946, "c": 11.888}, "sites": [["Y", "1a", 0, 0, 0], ["V", "2g", 0, 0, 0.3367], ["Pd", "1c", 0.5, 0.5, 0], ["Pd", "2e", 0, 0.5, 0.5], ["Pd", "2h", 0.5, 0.5, 0.34], ["Pd", "4i", 0, 0.5, 0.1814]], "relaxed_in": "r²SCAN", "starting_structure": "a calculated one from the Alexandria database"}, "ground_state": {"method": "r²SCAN", "program": "dft", "energy_above_hull_meV_per_atom": 15, "magnetic_order": "antiferromagnetic"}, "notes_on_the_results": {"notes": ["The gradients are for atoms at rest. Vzz is the tensor's principal value of largest size, in 10²¹ V/m², and η its asymmetry. C_Q is the size of eQVzz/h, for ⁵¹V, which has spin 7/2 and Q = −52 mb (Stone, IAEA, INDC(NDS)-0833, 2021). A site's number counts its element's sites in the structure's order. None is given as a value, since a gradient at V didn't settle.", "The gradient at V didn't settle, since its Vzz of about −0.88 changes by 1.23 on a coarser mesh of k-points.", "Vzz at other sites: Y +0.46, Pd1 −12.5, Pd2 −6.07, Pd3 −6.81, Pd4 −8.66.", "At another element's site that isn't called unsure, a coarser mesh of k-points may change the gradient by up to a quarter, or by 0.04 × 10²¹ V/m² where it is small."]}, "run_times": {"this_property": ["r²SCAN single point with electric field gradients, 2 runs (24 atoms, spin-polarised): 1.8 min (243 k-points) and 3.1 min (512 k-points) on 16 vCPUs (AMD EPYC)."]}}